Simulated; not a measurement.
{"formula": "BaSe3", "space_group": "Pc", "property": "lattice thermal conductivity", "of": {"temperature_K": 600}, "method": {"name": "the phonons' Boltzmann equation with three-phonon, four-phonon and isotope scattering, and wave-like tunnelling between branches, on forces from r²SCAN+rVV10", "program": "The DFT code, phono3py 4.13 and FourPhonon 1.3, with our own scripts for the force constants", "known_error": "In our tests near 300 K, some in PBEsol, crystals that were too anharmonic for this method or had imaginary modes came out at 0.3 to 4 times the measured value."}, "notes": ["An element's sites are numbered in the order in which the structure lists them.", "Wavevectors q are in the reciprocal axes of the conventional cell."], "caution": "Some of these results are doubtful; see the notes after them.", "structure": {"cell": {"a": 5.429, "b": 7.577, "c": 7.882, "beta": 128.78}, "sites": [["Ba", "2a", 0, 0.2363, 0], ["Se", "2a", 0.0096, 0.2179, 0.5301], ["Se", "2a", 0.3996, 0.1053, 0.5078], ["Se", "2a", 0.6975, 0.4028, 0.2192]], "relaxed_in": "r²SCAN+rVV10", "starting_structure": "a calculated one from the Alexandria database"}, "values": {"conductivity_W_per_m_K": null}, "ground_state": {"method": "r²SCAN+rVV10", "program": "dft", "energy_above_hull_meV_per_atom": 60, "magnetic_order": "none"}, "notes_on_the_results": {"notes": ["The conductivity isn't settled, since in displacements as large as thermal motion's at 600 K the cubic forces are 34.6% of the harmonic ones, and we trust force constants of the lattice at rest only up to 30%. The fitted force constants give no imaginary phonon.", "Its phonons' widths are on average 14.9% of their frequencies, where we trust this perturbation theory only up to 8%. Without four-phonon scattering, whose calculated rates are unsure once they are so high, the mean width would be 9.1%. The solution itself came to 0.34 W/(m K), as a mean over directions. That and the figures below may be far off, and count as no values. In our tests, crystals that were too anharmonic mostly came out at 0.4 to 0.9 times their measured conductivities, but CuI at 4 times. The force constants were fitted to the forces in 178 randomly displaced supercells, with Born charges found by perturbation theory with r²SCAN.", "By direction, the solution came to 0.33 W/(m K) along a, 0.33 along b and 0.31 along c, and its principal values are 0.30, 0.33 and 0.40. The lowest lies 17° from c.", "The heat capacity is 1.30 MJ/(m³ K). In displacements as large as classical thermal motion's, the cubic forces are 35% of the harmonic ones. The strongest bonds set that figure, which says little of a loosely held atom. Over all the modes, most of which carry little heat, the phonons' widths are on average 14.9% of their frequencies, and would be 9.1% without four-phonon scattering. Four-phonon collisions make 26% of the scattering of those that carry the heat.", "Half of the heat is carried by phonons below 25 cm⁻¹, and nine tenths below 84, in a spectrum that reaches 259 and whose widest gap runs from 166 to 234. Half is carried by free paths of over 1.7 nm, in modes that hold 2.1% of the heat capacity. Half is carried by phonons that are faster than 1.2 km/s, and half by those that live longer than 1.3 ps. These medians follow whichever modes still carry the heat, so more scattering can raise them.", "By frequency, in steps of 20 cm⁻¹ from zero, the shares of the heat are 41, 28, 14, 6, 5 and 2%, with 4% above 120. By branch, counted from the lowest at each wavevector, the first 6 carry 22, 25, 20, 7, 4 and 4%, and the other 18 together 18%.", "These are the 8 modes with the largest shares of the heat on this mesh of 1,287 wavevectors, each with its number of equivalent wavevectors, its frequency, speed and lifetime, and their joint share: branch 3 at q = (1/13, 0, −1/9), ×2, 15 cm⁻¹, 2.8 km/s, 10 ps, 2.5%; branch 3 at q = (1/13, 0, 0), ×2, 16 cm⁻¹, 2.6 km/s, 8.7 ps, 2.1%; branch 2 at q = (0, 1/11, 0), ×2, 7 cm⁻¹, 1.6 km/s, 29 ps, 1.8%; branch 2 at q = (0, 0, 1/9), ×2, 9 cm⁻¹, 1.6 km/s, 15 ps, 1.4%; branch 2 at q = (0, 1/11, 1/9), ×4, 11 cm⁻¹, 1.4 km/s, 10 ps, 1.2%; branch 1 at q = (0, 0, 1/9), ×2, 6 cm⁻¹, 1.7 km/s, 11 ps, 1.1%; branch 2 at q = (1/13, 1/11, 0), ×4, 11 cm⁻¹, 1.5 km/s, 8.8 ps, 1.1%; branch 2 at q = (1/13, 1/11, −1/9), ×4, 10 cm⁻¹, 1.5 km/s, 9.5 ps, 1.1%. The modes nearest Γ also stand for the longer waves that the mesh misses, so their shares, and those of the lowest frequencies, depend on the mesh. The four-phonon rates are sampled at random, so the lifetime and share of a mode that is scattered mostly that way can be far off.", "It would be 21% higher without four-phonon scattering, the same with one isotope of each element, and 1% lower by relaxation times, which treat every collision as resisting the flow. Tunnelling between modes gives 55% of it, or 0.19 W/(m K), which is left out of the shares of the heat above. Our own correction for the longest sound waves, which phono3py's mesh samples poorly, gives 4% of the conductivity. In grains of 100 nm, whose walls scatter every phonon, it is 0.34 W/(m K), or 100% as much. That includes 0.19 W/(m K) of tunnelling, which was calculated again with the walls' scattering added to the modes' widths. Of the heat in those grains, tunnelling aside, half is carried below 26 cm⁻¹ and nine tenths below 87, and the lowest three branches carry 66%. With tunnelling, the conductivity within such a grain is 0.32 W/(m K) along a, 0.32 along b and 0.30 along c. Tunnelling isn't calculated again for the mean values without four-phonon scattering and with one isotope of each element, but is held at 0.19 W/(m K).", "By the fitted force constants, the lowest optical mode at Γ is 36 cm⁻¹, moving the atoms mostly along a, with 60% of its kinetic energy on Ba and 40% on Se (31% on Se3); and the lowest mode of the waves that double the cell, at q = (1/2, 1/2, 1/2), is 11 cm⁻¹, with 53% of its kinetic energy on Se (26% on Se3 and 14% on Se1) and 47% on Ba. Under 40 cm⁻¹ the fit can be off by tens of cm⁻¹, and can hide a weak instability. A mode can be low because its atoms are heavy, so these shares needn't show which atom is held most loosely.", "At 600 K its phonons are strongly damped. Heat then also shifts their frequencies, which is left out, and can change the value by a third or more.", "Its harmonic spectrum, by frozen waves, leaves it unsettled whether any mode is imaginary.", "The remaining notes are on the crystal's structure and ground state.", "The crystal lies 60 meV per atom above another structure of this formula, a measured one (COD 7221478) in space group P-42_1m.", "At its size, the gap in r²SCAN+rVV10 is typically 20 to 40% too narrow, by our tests, and can be under half the real one."]}, "run_times": {"this_property": ["Drawing of randomly displaced supercells: 1 s on 4 vCPUs (AMD EPYC).", "r²SCAN+rVV10 single point, 162 runs: from 5 s (24 atoms, 12 k-points) to 54 s (40 atoms, 2×2×2 k-mesh) on 16 vCPUs, summing to 36 min.", "r²SCAN+rVV10 single point, 20 runs (24 atoms): from 25 s (2×2×2 k-mesh) to 39 s (9 k-points) on 4 vCPUs (Intel Xeon), summing to 10 min.", "r²SCAN DFPT permittivity and Born charges with their ground state (8 atoms, 90 k-points, 224-point k-mesh for the density and further k-points of its own for the field's response): 2.0 min on 16 vCPUs (Intel Xeon).", "phono3py and FourPhonon, phonon Boltzmann transport with three-phonon scattering and randomly sampled four-phonon processes, after a fit of force constants to given forces (8 atoms, 1,287 three-phonon q-points): 8.2 min on 16 vCPUs (AMD EPYC).", "Together these used 13 vCPU-hours."]}}